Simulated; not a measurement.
{"formula": "Ba3Mg7Al2", "space_group": "R-3m", "property": "electric field gradients and quadrupole couplings", "method": {"name": "r²SCAN", "program": "dft", "known_error": "In our tests on 74 crystals, 83 quadrupole couplings of various elements lay typically 10% from the measured ones, and within 25% four times in five, though small ones can be far off."}, "notes": ["The gradients are for atoms at rest. Vzz is the tensor's principal value of largest size. A coupling is the size of eQVzz/h, for the isotope's tabulated quadrupole moment Q (Stone, IAEA, INDC(NDS)-0833, 2021). A site's number counts its element's sites in the structure's order."], "caution": "Some of these results are doubtful; see the notes after them.", "values": {"sites": {"Ba1": {"Vzz_1e21_V_per_m2": 7.14, "asymmetry": 0.0, "isotope": "137Ba", "quadrupole_coupling_size_MHz": 40.8, "highest_NQR_line_MHz": 20.4}, "Ba2": {"Vzz_1e21_V_per_m2": -4.38, "asymmetry": 0.0, "isotope": "137Ba", "quadrupole_coupling_size_MHz": 25.0, "highest_NQR_line_MHz": 12.5}, "Mg1": {"Vzz_1e21_V_per_m2": -0.09, "asymmetry": 0.0, "isotope": "25Mg", "quadrupole_coupling_size_MHz": 0.421, "highest_NQR_line_MHz": 0.126}, "Mg2": {"Vzz_1e21_V_per_m2": -0.48, "asymmetry": 0.66, "isotope": "25Mg", "quadrupole_coupling_size_MHz": 2.29, "highest_NQR_line_MHz": 0.64}, "Al": {"Vzz_1e21_V_per_m2": -2.12, "asymmetry": 0.0, "Vzz_axis": "along c", "isotope": "27Al", "quadrupole_coupling_size_MHz": 7.5, "highest_NQR_line_MHz": 2.25}}}, "structure": {"cell": {"a": 6.429, "c": 30.209}, "sites": [["Ba", "3a", 0, 0, 0], ["Ba", "6c", 0, 0, 0.1467], ["Mg", "3b", 0, 0, 0.5], ["Mg", "18h", 0.1661, 0.8339, 0.4095], ["Al", "6c", 0, 0, 0.3344]], "relaxed_in": "r²SCAN", "starting_structure": "a calculated one from the Alexandria database"}, "ground_state": {"method": "r²SCAN", "program": "dft", "energy_above_hull_meV_per_atom": 62, "magnetic_order": "none"}, "notes_on_the_results": {"notes": ["By Löwdin's projections, Al's p orbital along the axis of Vzz holds 1.23 electrons, and the two across it 0.87 each on average. These counts move charge from anions to cations, so they compare only between sites with like neighbours, and to about 0.03 electron. In our tests such counts followed large changes of a gradient, but not always those of about 10%.", "At Ba1, Ba2, Mg1 and Mg2, a coarser mesh of k-points may change the gradient by up to a quarter, or by 0.04 × 10²¹ V/m² where it is small."]}, "run_times": {"this_property": ["r²SCAN single point with electric field gradients (12 atoms, 500 k-points): 9 s on 16 vCPUs (AMD EPYC).", "r²SCAN single point with electric field gradients (12 atoms, 256 k-points): 18 s on 4 vCPUs (AMD EPYC).", "r²SCAN single point (12 atoms, 256 k-points): 19 s on 4 vCPUs (AMD EPYC).", "Together these used 4.9 vCPU-minutes."]}}